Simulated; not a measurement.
{"material": "amorphous Si₀.₇Al₀.₃O₀.₇₄N₀.₇₄ on monolayer MoS₂", "family": "amorphous insulators on monolayer channels", "design": {"channel": "MoS2", "host": "Si", "guest": "Al", "share": 0.3, "nitrogen": 0.5}, "what": "one periodic stack of amorphous Si₀.₇Al₀.₃O₀.₇₄N₀.₇₄ and monolayer MoS₂, with two interfaces", "formula": "Al17Mo12H8N43O43S24Si39", "method": "A stack is periodic, with one perfect trigonal prismatic sheet of 12 formula units between the two faces of a film of the insulator. The film was melted and quenched alone by the learned potential PET-MAD, with every mass set to 25 u, and four hydrogens on each face, which extra anions balance (two H₂O in an oxide). Restraints kept it within 21 Å, the anions apart, and each hydrogen on an anion near its face. That potential, with D3's dispersion, laid the sheet on the film and set the stack's height. Then r²SCAN+rVV10 relaxed its atoms for up to about eight steps at Γ, and r²SCAN at one other k-point lined up the sheet and the film's middle by the potentials at their atoms. The insulator's edges are medians over 6 cells of the glass alone, which PET-MAD quenched and r²SCAN relaxed. They are from PBE0 with 1/ε∞ of exact exchange, in one snapshot of PET-MAD's zero-point and 300 K vibrations. The sheet is cut from the 2H crystal, as r²SCAN+rVV10 relaxes that. Its edges are the free sheet's in HSE06, each moved as spin–orbit coupling moves r²SCAN's. The code is our DFT code, but for the crystal, the spin–orbit shifts and the glass's ε∞, which are VASP's. VASP is version 6.6.1, in our patched build r9 for the channel, and its unpatched build for the permittivity. Stacks and cells of the glass are tested by their structures, with limits of our own, and those that fail are left out of the means. A stack fails if its film flew apart in the melt, if its film is polarised, if it holds a molecule of N₂, or if it partly crystallised. A cell of the glass fails for either of the last two reasons, and also counts as partly crystallised if neighbouring cations' bond-order vectors q₆ overlap by over 0.5 on average. One with a bond between two anions is also run in r²SCAN on 2×2×2 k-points, and fails unless it has a gap of at least 0.5 eV there. Any that fail several tests are counted under only one. The method's own check against measurements was made without these tests. A film counts as polarised if its ions' formal charges, such as −2 for O, add up to a dipole of over 15 e Å, or if its potential varies by over 1 eV with depth. That potential is r²SCAN's at the atoms, less the bulk glass's, averaged over each of six layers 3 Å deep, and without the part that the two surfaces share in the median of this design's films.", "check_against_measurements": {"summary": "This method failed its check, against 20 barriers for holes by photoemission on MoS₂ and WS₂ of one or more layers. A change of insulator was 1.31 eV off (root mean square), where 0.5 was allowed and predicting no change gives 1.28. The values were 1.0 eV off, and the worst, one each of TiO₂ and ZnO, 2.5 eV. Three changes of channel on silica were 0.95 eV off, against 0.57. Six conduction edges by internal photoemission were from 0.4 eV too low to 1.4 eV too high. These figures are from before hydrogen was tethered to the anions in the melt. The channel's gap, which the barrier for electrons subtracts, is unchecked, as are the density, the permittivity and the bonds.", "properties": {}}, "caveats": ["A stack has a gap if r²SCAN gives it over 0.3 eV at its one k-point. The others are averaged in, and the mean is unsound if they are the majority.", "By our own rule, a cell is partly crystallised if its cations' strongest Bragg peak is over half a perfect crystal's. Glassy ones have 0.15 to 0.4 of it, and some lie between.", "The hybrid's gaps of these glasses can miss those of real films by about 2 eV either way. Silica's is 9.9 eV against a measured 8.9 (Afanas'ev and Stesmans, 2000).", "The quick quench leaves defects in some films, such as molecules of water, or silicon with under four anions."], "caution": "Some of these results are doubtful; see the notes after them.", "against_photoemission": "This very pair wasn't compared. In the check's SiO₂ on monolayer MoS₂, the insulator's conduction edge over the channel's valence edge is 1.41 eV above one group's measured value. In the check's SiO₂ on multilayer MoS₂, the insulator's conduction edge over the channel's valence edge is 0.97 eV above one group's measured value. Nitrogen moves the valence edge, and this design may miss by another amount.", "this_stack": {"electron_barrier_ev": 2.972, "hole_barrier_ev": 0.903, "r2scan_gap_at_one_k_point_ev": 1.309}, "mean_of_all_stacks": {"electron_barrier_ev": 2.724, "hole_barrier_ev": 1.15, "percent_with_a_gap": 83.333}, "stacks_in_the_mean": "6 of 16", "partly_crystallised": false, "strongest_bragg_peak_of_the_cations": 0.18, "closest_pair_across_without_hydrogen": {"atoms": "S–N", "angstrom": 3.13}, "hydrogens_on_no_anion": 0, "oxygens_with_two_or_more_hydrogens": 0, "silicons_with_under_four_anions": 2, "quench_ps": 13.8, "structure_from_learned_potential": {"lattice_angstrom": [[11.0, 0.0, 0.0], [-5.5, 9.526, 0.0], [0.0, 0.0, 26.654]], "sites_fractional": [["Mo", 0.1688, 0.6739, 0.0572], ["S", 0.8356, 0.3396, 0.9993], ["S", 0.8363, 0.3411, 0.1161], ["Mo", 0.3352, 0.0071, 0.0573], ["S", 0.002, 0.6733, 0.9989], ["S", 0.0015, 0.6732, 0.1154], ["Mo", 0.1688, 0.1732, 0.0571], ["S", 0.8354, 0.8407, 0.9991], ["S", 0.8347, 0.8395, 0.1158], ["Mo", 0.3363, 0.5076, 0.0571], ["S", 0.0021, 0.1738, 0.9992], ["S", 0.0046, 0.1752, 0.1156], ["Mo", 0.5026, 0.8406, 0.0573], ["S", 0.1689, 0.507, 0.999], ["S", 0.1699, 0.5082, 0.1156], ["Mo", 0.5025, 0.3399, 0.0572], ["S", 0.1683, 0.0065, 0.9989], ["S", 0.168, 0.0071, 0.1156], ["Mo", 0.669, 0.6736, 0.0571], ["S", 0.3359, 0.34, 0.9987], ["S", 0.3357, 0.3402, 0.1154], ["Mo", 0.8362, 0.0072, 0.0581], ["S", 0.5031, 0.6746, 0.9987], ["S", 0.5033, 0.6746, 0.1156], ["Mo", 0.669, 0.1739, 0.0582], ["S", 0.3357, 0.8409, 0.999], ["S", 0.3359, 0.8408, 0.1153], ["Mo", 0.8356, 0.5065, 0.0573], ["S", 0.5029, 0.1734, 0.9993], ["S", 0.5012, 0.174, 0.1159], ["Mo", 0.0017, 0.8398, 0.0573], ["S", 0.6692, 0.5067, 0.999], ["S", 0.6688, 0.507, 0.1155], ["Mo", 0.0026, 0.3405, 0.0576], ["S", 0.6716, 0.0089, 0.0009], ["S", 0.6673, 0.0063, 0.116], ["N", 0.5825, 0.4928, 0.2807], ["O", 0.3826, 0.7473, 0.6708], ["N", 0.8003, 0.5887, 0.3778], ["Si", 0.4431, 0.6935, 0.6262], ["O", 0.3873, 0.6847, 0.4996], ["O", 0.8411, 0.9375, 0.4194], ["N", 0.0491, 0.187, 0.6787], ["Al", 0.794, 0.9014, 0.2486], ["Si", 0.0061, 0.0133, 0.4254], ["N", 0.7519, 0.3746, 0.5481], ["Si", 0.2342, 0.8307, 0.5588], ["N", 0.88, 0.1952, 0.5151], ["N", 0.2839, 0.7692, 0.3215], ["Al", 0.4344, 0.5556, 0.8088], ["N", 0.0422, 0.5907, 0.7997], ["O", 0.0748, 0.1312, 0.5499], ["Si", 0.8253, 0.5102, 0.6834], ["Al", 0.3746, 0.8865, 0.7038], ["Si", 0.9415, 0.1625, 0.7298], ["N", 0.7778, 0.2631, 0.8142], ["Al", 0.4404, 0.0702, 0.4871], ["O", 0.5014, 0.2071, 0.6006], ["O", 0.0176, 0.9129, 0.6452], ["N", 0.1931, 0.6759, 0.5866], ["N", 0.9001, 0.0106, 0.7649], ["N", 0.5727, 0.0076, 0.3034], ["N", 0.0377, 0.381, 0.5971], ["Si", 0.1472, 0.7186, 0.278], ["N", 0.2669, 0.3194, 0.6318], ["O", 0.1099, 0.7101, 0.4174], ["Si", 0.6129, 0.6438, 0.7062], ["Si", 0.4298, 0.165, 0.7319], ["O", 0.3669, 0.2877, 0.4214], ["O", 0.7165, 0.4082, 0.6422], ["O", 0.744, 0.1625, 0.6142], ["Si", 0.1773, 0.5158, 0.5655], ["Al", 0.2061, 0.6479, 0.3784], ["O", 0.1011, 0.0148, 0.267], ["N", 0.7619, 0.0969, 0.7164], ["Si", 0.0072, 0.9525, 0.7907], ["O", 0.7917, 0.9842, 0.3143], ["N", 0.6214, 0.9327, 0.8012], ["N", 0.3202, 0.134, 0.6808], ["O", 0.5393, 0.8172, 0.5849], ["N", 0.1516, 0.427, 0.5077], ["Si", 0.7234, 0.3547, 0.4852], ["O", 0.2098, 0.8424, 0.6749], ["Si", 0.4195, 0.4623, 0.6115], ["Si", 0.51, 0.8284, 0.8505], ["Si", 0.1558, 0.8497, 0.4543], ["O", 0.1333, 0.7855, 0.51], ["O", 0.0287, 0.753, 0.3027], ["O", 0.1193, 0.11, 0.8169], ["N", 0.609, 0.7754, 0.2708], ["N", 0.2789, 0.5521, 0.7858], ["Si", 0.9554, 0.44, 0.3043], ["O", 0.7987, 0.5853, 0.8062], ["Si", 0.9635, 0.7, 0.7976], ["O", 0.0418, 0.9005, 0.4516], ["Si", 0.4049, 0.9457, 0.3165], ["Si", 0.6301, 0.3629, 0.5896], ["O", 0.3408, 0.0451, 0.3196], ["Si", 0.4413, 0.3991, 0.3245], ["Al", 0.676, 0.4852, 0.763], ["O", 0.6673, 0.8072, 0.7164], ["N", 0.5909, 0.9714, 0.8905], ["N", 0.239, 0.9772, 0.5846], ["Si", 0.4967, 0.8294, 0.5272], ["Si", 0.6184, 0.8824, 0.3199], ["Al", 0.9353, 0.5607, 0.406], ["N", 0.3294, 0.7652, 0.8516], ["O", 0.3653, 0.365, 0.8335], ["N", 0.805, 0.4476, 0.2916], ["N", 0.6356, 0.9155, 0.4878], ["O", 0.4541, 0.9869, 0.6409], ["N", 0.0799, 0.1823, 0.4484], ["O", 0.8666, 0.4392, 0.4528], ["N", 0.5164, 0.6004, 0.6541], ["N", 0.1671, 0.486, 0.6846], ["N", 0.0134, 0.3225, 0.7628], ["Al", 0.1581, 0.6481, 0.658], ["O", 0.3935, 0.4477, 0.4929], ["Si", 0.4398, 0.3352, 0.4752], ["Si", 0.7235, 0.944, 0.753], ["N", 0.9923, 0.8368, 0.8371], ["Si", 0.7259, 0.0927, 0.4898], ["N", 0.1534, 0.8126, 0.2265], ["Al", 0.0972, 0.0211, 0.5917], ["O", 0.1028, 0.0558, 0.3736], ["N", 0.6328, 0.1687, 0.4744], ["N", 0.6203, 0.4229, 0.4649], ["Si", 0.048, 0.8144, 0.6845], ["O", 0.3345, 0.1276, 0.7828], ["Al", 0.2094, 0.2417, 0.3947], ["Al", 0.6358, 0.0868, 0.6627], ["N", 0.9823, 0.6396, 0.669], ["O", 0.5537, 0.5632, 0.7617], ["O", 0.5402, 0.4452, 0.5816], ["O", 0.5653, 0.4069, 0.3636], ["N", 0.0145, 0.8306, 0.7475], ["O", 0.9106, 0.2804, 0.3013], ["N", 0.5872, 0.635, 0.4211], ["Al", 0.8547, 0.2869, 0.5725], ["O", 0.7325, 0.5909, 0.7046], ["O", 0.024, 0.5104, 0.3602], ["N", 0.8121, 0.407, 0.734], ["Si", 0.5199, 0.6052, 0.2688], ["O", 0.4028, 0.1984, 0.5075], ["Si", 0.3065, 0.5253, 0.476], ["Si", 0.2321, 0.6759, 0.7991], ["Si", 0.4616, 0.639, 0.3851], ["Al", 0.6941, 0.2115, 0.7509], ["O", 0.2872, 0.796, 0.7572], ["N", 0.2616, 0.314, 0.742], ["Si", 0.7121, 0.5047, 0.3232], ["O", 0.4342, 0.5542, 0.3298], ["N", 0.2781, 0.277, 0.3272], ["Al", 0.2082, 0.0904, 0.3174], ["Si", 0.0326, 0.8519, 0.2538], ["O", 0.5461, 0.3228, 0.7456], ["Si", 0.0514, 0.2322, 0.5069], ["Al", 0.6973, 0.0923, 0.8424], ["N", 0.5205, 0.0801, 0.7244], ["O", 0.3154, 0.9625, 0.4423], ["Si", 0.1852, 0.4291, 0.7424], ["Al", 0.7786, 0.1208, 0.2802], ["Si", 0.2662, 0.2258, 0.7939], ["N", 0.2973, 0.5633, 0.4119], ["Si", 0.1175, 0.347, 0.6445], ["O", 0.083, 0.5495, 0.268], ["Al", 0.6669, 0.8321, 0.4307], ["Si", 0.9224, 0.4074, 0.7831], ["N", 0.3406, 0.552, 0.5883], ["O", 0.876, 0.8042, 0.2349], ["Si", 0.6514, 0.5259, 0.4144], ["N", 0.5468, 0.8149, 0.3762], ["O", 0.3948, 0.5222, 0.2288], ["N", 0.8032, 0.0555, 0.2216], ["O", 0.5204, 0.685, 0.8527], ["Si", 0.2275, 0.2237, 0.685], ["Si", 0.3719, 0.0732, 0.6259], ["O", 0.4053, 0.9166, 0.5314], ["H", 0.3422, 0.565, 0.2171], ["H", 0.7709, 0.4202, 0.2557], ["H", 0.8539, 0.1098, 0.1908], ["H", 0.2072, 0.8394, 0.1941], ["H", 0.556, 0.9789, 0.9245], ["H", 0.3082, 0.8404, 0.8633], ["H", 0.365, 0.3483, 0.8692], ["H", 0.9624, 0.8313, 0.873]]}, "structure_after_r2scan": {"lattice_angstrom": [[11.0, 0.0, 0.0], [-5.5, 9.526, 0.0], [0.0, 0.0, 26.654]], "sites_fractional": [["Mo", 0.1848, 0.7548, 0.0546], ["S", 0.8517, 0.4216, 0.9964], ["S", 0.8522, 0.4229, 0.1138], ["Mo", 0.3519, 0.0887, 0.0547], ["S", 0.0182, 0.7545, 0.9957], ["S", 0.0177, 0.7554, 0.1127], ["Mo", 0.185, 0.2548, 0.0545], ["S", 0.8508, 0.9222, 0.9959], ["S", 0.8523, 0.9211, 0.113], ["Mo", 0.3515, 0.5883, 0.0548], ["S", 0.0179, 0.2552, 0.9963], ["S", 0.0193, 0.2555, 0.1135], ["Mo", 0.5191, 0.9221, 0.0551], ["S", 0.1847, 0.5879, 0.9961], ["S", 0.1853, 0.5889, 0.1136], ["Mo", 0.5183, 0.422, 0.0547], ["S", 0.1857, 0.0887, 0.9958], ["S", 0.1845, 0.0878, 0.1131], ["Mo", 0.685, 0.755, 0.0548], ["S", 0.3517, 0.4219, 0.9958], ["S", 0.3512, 0.4211, 0.113], ["Mo", 0.8519, 0.0887, 0.0552], ["S", 0.5182, 0.7548, 0.9965], ["S", 0.5187, 0.7548, 0.1137], ["Mo", 0.6851, 0.2561, 0.0554], ["S", 0.3524, 0.9219, 0.9963], ["S", 0.3517, 0.9218, 0.1132], ["Mo", 0.8515, 0.5886, 0.0546], ["S", 0.5189, 0.2554, 0.9963], ["S", 0.5175, 0.2555, 0.1137], ["Mo", 0.0183, 0.9217, 0.0541], ["S", 0.685, 0.5886, 0.996], ["S", 0.6848, 0.5883, 0.1134], ["Mo", 0.0185, 0.4221, 0.0551], ["S", 0.6868, 0.0914, 0.9975], ["S", 0.6848, 0.089, 0.1138], ["N", 0.5776, 0.4722, 0.2813], ["O", 0.3779, 0.7275, 0.671], ["N", 0.7962, 0.5683, 0.378], ["Si", 0.4389, 0.6734, 0.6267], ["O", 0.3794, 0.667, 0.4999], ["O", 0.8375, 0.9192, 0.4193], ["N", 0.0464, 0.1692, 0.6802], ["Al", 0.7911, 0.8833, 0.2476], ["Si", 0.0025, 0.9928, 0.4258], ["N", 0.7487, 0.3561, 0.549], ["Si", 0.2301, 0.812, 0.5597], ["N", 0.8761, 0.1763, 0.5154], ["N", 0.2789, 0.75, 0.3218], ["Al", 0.4307, 0.5337, 0.8095], ["N", 0.039, 0.5709, 0.8014], ["O", 0.0691, 0.1098, 0.5503], ["Si", 0.822, 0.4901, 0.6839], ["Al", 0.3704, 0.8658, 0.705], ["Si", 0.9364, 0.1428, 0.731], ["N", 0.7739, 0.2428, 0.8151], ["Al", 0.4351, 0.0521, 0.488], ["O", 0.4965, 0.1871, 0.5996], ["O", 0.0142, 0.8941, 0.6464], ["N", 0.19, 0.657, 0.587], ["N", 0.8943, 0.9897, 0.7656], ["N", 0.5695, 0.9876, 0.3024], ["N", 0.0339, 0.3605, 0.5975], ["Si", 0.1429, 0.7013, 0.2783], ["N", 0.263, 0.2992, 0.6323], ["O", 0.1062, 0.6896, 0.4178], ["Si", 0.6077, 0.6216, 0.707], ["Si", 0.4241, 0.1409, 0.7342], ["O", 0.3642, 0.2809, 0.4218], ["O", 0.7092, 0.3856, 0.6439], ["O", 0.7383, 0.1417, 0.6145], ["Si", 0.1734, 0.4962, 0.5661], ["Al", 0.2019, 0.6275, 0.3787], ["O", 0.0987, 0.9979, 0.2667], ["N", 0.7568, 0.0772, 0.7176], ["Si", 0.0015, 0.9322, 0.7916], ["O", 0.7904, 0.9676, 0.3133], ["N", 0.6171, 0.9107, 0.8022], ["N", 0.3206, 0.1176, 0.6819], ["O", 0.5345, 0.797, 0.5851], ["N", 0.1484, 0.4067, 0.5083], ["Si", 0.7196, 0.3354, 0.486], ["O", 0.2059, 0.8225, 0.6764], ["Si", 0.4153, 0.4421, 0.6117], ["Si", 0.5087, 0.8066, 0.8515], ["Si", 0.1518, 0.8295, 0.4547], ["O", 0.1306, 0.767, 0.5105], ["O", 0.0228, 0.7354, 0.3014], ["O", 0.1119, 0.0911, 0.818], ["N", 0.6093, 0.7559, 0.2715], ["N", 0.2753, 0.5316, 0.7872], ["Si", 0.9515, 0.4216, 0.3035], ["O", 0.7951, 0.5675, 0.8073], ["Si", 0.9608, 0.6807, 0.799], ["O", 0.0352, 0.8768, 0.4511], ["Si", 0.4022, 0.9266, 0.3168], ["Si", 0.6265, 0.3433, 0.5905], ["O", 0.3375, 0.0257, 0.3195], ["Si", 0.4367, 0.3794, 0.3255], ["Al", 0.6751, 0.4642, 0.7639], ["O", 0.6605, 0.7844, 0.7177], ["N", 0.5952, 0.9487, 0.8919], ["N", 0.2355, 0.9589, 0.5853], ["Si", 0.4913, 0.8103, 0.5276], ["Si", 0.6178, 0.8643, 0.32], ["Al", 0.931, 0.5404, 0.4064], ["N", 0.3275, 0.744, 0.8537], ["O", 0.3591, 0.3431, 0.8346], ["N", 0.8001, 0.4274, 0.2918], ["N", 0.6312, 0.8959, 0.4883], ["O", 0.4518, 0.969, 0.6416], ["N", 0.0763, 0.1614, 0.4488], ["O", 0.8621, 0.4183, 0.453], ["N", 0.512, 0.58, 0.6546], ["N", 0.1635, 0.4669, 0.6853], ["N", 0.0098, 0.3027, 0.7637], ["Al", 0.1553, 0.629, 0.6586], ["O", 0.3949, 0.436, 0.4945], ["Si", 0.4363, 0.3205, 0.4761], ["Si", 0.7183, 0.9236, 0.7535], ["N", 0.9892, 0.8183, 0.8383], ["Si", 0.7214, 0.0732, 0.491], ["N", 0.1527, 0.796, 0.2263], ["Al", 0.0924, 0.0013, 0.5926], ["O", 0.1, 0.0355, 0.3741], ["N", 0.628, 0.1494, 0.4756], ["N", 0.6167, 0.4041, 0.4655], ["Si", 0.0437, 0.7941, 0.6855], ["O", 0.3245, 0.1047, 0.7837], ["Al", 0.2046, 0.2221, 0.395], ["Al", 0.6329, 0.0657, 0.6639], ["N", 0.9783, 0.6199, 0.6691], ["O", 0.547, 0.5369, 0.7618], ["O", 0.5373, 0.4263, 0.582], ["O", 0.5618, 0.3864, 0.364], ["N", 0.0109, 0.8109, 0.7488], ["O", 0.9079, 0.2625, 0.2985], ["N", 0.5852, 0.6171, 0.421], ["Al", 0.8507, 0.2666, 0.5733], ["O", 0.7279, 0.5699, 0.7053], ["O", 0.019, 0.4909, 0.3596], ["N", 0.8107, 0.3901, 0.7351], ["Si", 0.5172, 0.586, 0.2697], ["O", 0.3961, 0.1806, 0.5068], ["Si", 0.3023, 0.5071, 0.4766], ["Si", 0.2289, 0.6558, 0.8008], ["Si", 0.4587, 0.6211, 0.3858], ["Al", 0.6843, 0.1959, 0.7525], ["O", 0.285, 0.7754, 0.7588], ["N", 0.2593, 0.2951, 0.7429], ["Si", 0.7078, 0.4847, 0.3236], ["O", 0.4307, 0.5353, 0.3304], ["N", 0.2739, 0.257, 0.3277], ["Al", 0.2038, 0.0707, 0.3178], ["Si", 0.0304, 0.8358, 0.2524], ["O", 0.5495, 0.2937, 0.7516], ["Si", 0.0475, 0.212, 0.5074], ["Al", 0.6948, 0.0712, 0.8427], ["N", 0.5137, 0.055, 0.7265], ["O", 0.3112, 0.9441, 0.4426], ["Si", 0.1812, 0.4099, 0.7432], ["Al", 0.7743, 0.1015, 0.2789], ["Si", 0.2589, 0.2052, 0.7947], ["N", 0.294, 0.545, 0.4121], ["Si", 0.1138, 0.3276, 0.6453], ["O", 0.0789, 0.5326, 0.2674], ["Al", 0.664, 0.814, 0.4313], ["Si", 0.919, 0.3871, 0.7844], ["N", 0.3366, 0.5319, 0.5889], ["O", 0.8762, 0.7901, 0.2313], ["Si", 0.6479, 0.5068, 0.415], ["N", 0.5445, 0.7972, 0.3762], ["O", 0.3906, 0.5065, 0.2298], ["N", 0.797, 0.0352, 0.2201], ["O", 0.5178, 0.6624, 0.8537], ["Si", 0.2243, 0.2046, 0.6859], ["Si", 0.3696, 0.0546, 0.6266], ["O", 0.4018, 0.8991, 0.5321], ["H", 0.3274, 0.5418, 0.2246], ["H", 0.762, 0.3946, 0.2567], ["H", 0.844, 0.0891, 0.1888], ["H", 0.2139, 0.828, 0.1955], ["H", 0.5603, 0.957, 0.9258], ["H", 0.3073, 0.8202, 0.8652], ["H", 0.3549, 0.3269, 0.8704], ["H", 0.9569, 0.8118, 0.8741]]}, "definitions": "The barrier for holes is the channel's valence edge less the insulator's, and that for electrons is the insulator's conduction edge less the channel's. By our own rule, the glass's valence edge passes over one filled level for every 20 anions, which in oxides usually puts it 0.2 to 0.7 eV under the highest, and with nitrogen can put it further. Its conduction edge passes over up to as many empty levels that are spread over fewer than ten atoms.", "notes_on_the_results": {"caveats": ["The barriers rest on the dipoles of the film's faces, which the potential and the assumed amount of hydrogen set, and the standard errors leave that out. The potential feels no long-range field, and nothing keeps a film unpolarised. So a stack's barriers are for the film's middle, between faces whose own can differ by up to 1 eV in the stacks that count. An insulator that is grown on a sheet may meet it quite differently, and its screening of the sheet's gap isn't included."]}, "run_times": ["r²SCAN and HSE06 on the channel in our DFT code, 2 runs (3 to 12 atoms): 8 to 30 s each on 16 vCPUs (AMD EPYC, Intel Xeon).", "melt, quench and vibrations of the glass with PET-MAD, 6 runs (124 atoms): 2,562 to 3,800 s each on 4 vCPUs (AMD EPYC).", "r²SCAN relaxation of the glass in our DFT code, 6 runs (124 atoms): 82 to 322 s each on 16 vCPUs (AMD EPYC, Intel Xeon).", "levels of the glass in our DFT code, once with HSE06 and twice with dielectric-dependent PBE0, 6 runs (124 atoms): 240 to 288 s each on 16 vCPUs (AMD EPYC).", "melt and quench of the film with PET-MAD, 16 runs (150 atoms): 2,241 to 3,450 s each on 4 vCPUs (AMD EPYC).", "relaxation of the sheet on the film with PET-MAD and D3, 16 runs (186 atoms): 435 to 943 s each on 4 vCPUs (AMD EPYC).", "r²SCAN+rVV10 relaxation of the stack in our DFT code, 16 runs (186 atoms): 49 to 140 s each on 16 vCPUs (AMD EPYC, Intel Xeon)."]}